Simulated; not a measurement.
{"material": "HfMo₂ on Ge(111)", "family": "metallic compounds on silicon and germanium", "design": {"semiconductor": "Ge", "face": "(111)", "contact": "HfMo2"}, "name": "HfMo₂ on Ge(111)", "semiconductor": "Ge", "semiconductor_face": "(111)", "contact": "HfMo2", "contact_structure": "relaxed from COD 1522747", "contact_space_group": "Fd-3m", "spin": "none, so any magnetic order is left out", "terminating_element": null, "segregated_element": null, "method": "Periodic cells of alternating semiconductor and contact, each with two interfaces and its own orientation of the contact, which takes the strain. The learned potential PET-MAD chose each cell's endings and arrangement. Our DFT code then relaxed all but the semiconductor's middle in r²SCAN (PAW, 480 eV). A barrier joins r²SCAN's Fermi level to the bulk's HSE06 band edges through the electrostatic potential in that middle, with spin–orbit coupling in the valence edge. It and the interface energy are means of the cell's two interfaces. The interface energy is against the bulk semiconductor and the strained contact, whose strain energy is the learned potential's, at the chemical potentials given, which are in the middle of any range that is left free, and against the pure element for any added atoms. That with no reservoir has each cell at the potentials that favour it least, of those that the two crystals allow. A relaxation has settled once its forces are under 0.12 eV/Å and the next step promises under 0.03 eV, or once they are under 0.35 eV/Å and two steps have gained under 0.03 eV.", "check_against_measurements": {"summary": "This method failed its comparison with measurements on such contacts. Against published barriers of 12 compound contacts on Si and Ge, half of them sputtered nitrides and most with one reading, it was 0.30 eV off (root mean square). The difference between two contacts was 0.36 eV off, which is worse than the 0.26 eV of predicting none, and had the right sign in only 7 of 18 pairs that differ by 0.2 eV or more. Three of the nitrides, including the worst miss, had an amorphous layer at the interface, which the calculation lacks, but it fails without them too. SiGe and interface energies are unchecked. So these values are this method's, and aren't known to be a real contact's.", "properties": {}}, "known_limit": "In the comparison with measurements, six of the seven contacts on Ge whose electron barriers were calculated under 0.35 eV measure 0.49 to 0.60 eV. So a low calculated electron barrier on Ge, or a high one for holes, is probably not a real contact's.", "notes": ["every interface is clean and at 0 K; the search lets the outer 3 to 4 Å of each crystal mix, which for a reactive metal can take up most or all of the contact, as that may be only 11 Å thick", "the search is short and can miss the lowest arrangement, and the barriers have no image lowering or band bending", "the k-mesh is shifted to leave out the zone's centre, so states at a band's very edge aren't sampled; a negative barrier means that the Fermi level lies in the band, and its size is rough", "VASP supplied the band edges' small steps from the k-mesh to the true extrema, and the spin–orbit shift"], "caution": "Some of these results are doubtful; see the notes after them.", "electron_barrier_eV": 0.43, "hole_barrier_eV": 0.22, "hse06_band_gap_eV": 0.65, "interface_energy_J_per_m2": 0.38, "interface_energy_with_no_reservoir_J_per_m2": 0.53, "values_are": "means over the cells", "cells_without_a_result": 0, "barrier_standard_error_eV": 0.1, "barrier_standard_error_is": "from the 0.14 eV by which such a contact's cells usually scatter", "chemical_potentials_against_the_elements_eV": {"Ge": 0.0, "Hf": -0.25, "Mo": -0.13}, "cells": [{"contact_face": "(111)", "contact_strains_percent": [-0.5, -0.5], "area_angstrom2": 97.6, "formula": "Ge102Hf31Mo48", "electron_barrier_eV": 0.45, "hole_barrier_eV": 0.21, "interface_energy_J_per_m2": 0.34, "rough_electron_barriers_at_the_semiconductors_upper_and_lower_faces_from_the_field_in_its_middle_eV": [0.36, 0.53], "depth_of_the_deepest_atom_whose_bonding_differs_from_the_bulks_angstrom": 4.1, "k_mesh": [4, 4, 1], "largest_force_eV_per_angstrom": 0.123, "relaxation_settled": true, "thickest_mixed_layer_angstrom": 1.1, "contact_atoms": 79, "contact_atoms_over_3.6_angstrom_from_the_semiconductors": 48, "structure_from_the_learned_potential": {"lattice_angstrom": [[-2.007, 10.427, 0.0], [-8.027, -6.951, 0.0], [-0.903, -0.967, 37.548]], "species": ["Hf", "Hf", "Hf", "Hf", "Mo", "Mo", "Mo", "Mo", "Mo", "Mo", "Mo", "Mo", "Mo", "Mo", "Mo", "Mo", "Hf", "Hf", "Hf", "Hf", "Ge", "Ge", "Ge", "Ge", "Ge", "Ge", "Ge", "Hf", "Ge", "Ge", "Ge", "Ge", "Ge", "Ge", "Ge", "Ge", "Ge", "Ge", "Ge", "Ge", "Ge", "Ge", "Ge", "Ge", "Ge", "Ge", "Ge", "Ge", "Ge", "Ge", "Ge", "Ge", "Ge", "Ge", "Ge", "Ge", "Ge", "Ge", "Ge", "Ge", "Ge", "Ge", "Ge", "Ge", "Ge", "Ge", "Ge", "Ge", "Ge", "Ge", "Ge", "Ge", "Ge", "Ge", "Ge", "Ge", "Ge", "Ge", "Ge", "Ge", "Ge", "Ge", "Ge", "Ge", "Ge", "Ge", "Ge", "Ge", "Ge", "Ge", "Ge", "Ge", "Ge", "Ge", "Ge", "Ge", "Ge", "Ge", "Ge", "Ge", "Ge", "Ge", "Ge", "Ge", "Ge", "Ge", "Ge", "Ge", "Ge", "Ge", "Ge", "Ge", "Ge", "Hf", "Hf", "Ge", "Ge", "Ge", "Ge", "Ge", "Ge", "Ge", "Ge", "Ge", "Ge", "Hf", "Hf", "Hf", "Hf", "Mo", "Mo", "Mo", "Mo", "Hf", "Hf", "Hf", "Hf", "Mo", "Mo", "Mo", "Mo", "Mo", "Mo", "Mo", "Mo", "Mo", "Mo", "Mo", "Mo", "Hf", "Hf", "Hf", "Hf", "Mo", "Mo", "Mo", "Mo", "Hf", "Hf", "Hf", "Hf", "Mo", "Mo", "Mo", "Mo", "Mo", "Mo", "Mo", "Mo", "Mo", "Mo", "Mo", "Mo", "Hf", "Hf", "Hf", "Hf", "Mo", "Mo", "Mo", "Mo"], "cartesian_positions_angstrom": [[-3.002, -1.528, -14.787], [-7.022, -4.982, -14.775], [-4.019, 3.697, -14.784], [-8.035, 0.219, -14.759], [-3.477, 1.081, -13.175], [-1.032, 0.254, -13.152], [-1.544, 2.776, -13.165], [-6.54, 4.538, -13.162], [-4.501, 6.298, -13.163], [-5.038, -3.233, -13.153], [-2.519, 8.033, -13.094], [-5.506, -0.633, -13.161], [-8.547, 2.836, -13.116], [-6.032, 1.972, -13.151], [-7.52, -2.385, -13.097], [-2.011, 5.405, -13.077], [-8.003, 0.208, -11.502], [-3.072, -1.586, -11.514], [-6.943, -4.919, -11.502], [-4.082, 3.725, -11.507], [-2.175, 9.656, -10.95], [-7.037, 3.085, -10.97], [-4.852, 0.923, -10.971], [-1.049, 3.984, -10.94], [-3.043, 6.62, -10.957], [-6.024, 5.993, -10.966], [-6.0, -1.98, -10.956], [-2.048, 1.327, -10.616], [-6.142, -3.47, -8.822], [-8.005, -0.007, -8.74], [-6.025, 3.383, -8.7], [-4.02, -0.062, -8.74], [-3.914, 7.012, -8.662], [-2.004, 3.587, -8.642], [-9.978, 3.424, -8.591], [-4.057, -2.395, -7.875], [-7.974, 4.649, -7.82], [-4.059, 4.68, -7.841], [-2.005, 1.163, -7.788], [-6.02, 1.093, -7.775], [-8.014, -2.259, -7.744], [-1.922, 8.076, -7.721], [-8.027, -2.317, -5.325], [-2.007, 8.11, -5.325], [-6.02, 1.158, -5.325], [-8.027, 4.634, -5.325], [-2.007, 1.158, -5.325], [-4.013, 4.634, -5.325], [-4.013, -2.317, -5.325], [-6.02, -1.158, -4.506], [-8.027, 2.317, -4.506], [-4.013, 2.317, -4.506], [-6.02, 5.793, -4.506], [-8.027, -4.634, -4.506], [-2.007, 5.793, -4.506], [-2.007, -1.158, -4.506], [-6.02, -1.158, -2.048], [-8.027, 2.317, -2.048], [-4.013, 2.317, -2.048], [-6.02, 5.793, -2.048], [-8.027, -4.634, -2.048], [-2.007, 5.793, -2.048], [-2.007, -1.158, -2.048], [-4.013, 0.0, -1.229], [-6.02, 3.476, -1.229], [-2.007, 3.476, -1.229], [-4.013, 6.951, -1.229], [-6.02, -3.476, -1.229], [-8.027, 0.0, -1.229], [-2.007, 10.427, -1.229], [-4.013, 0.0, 1.229], [-6.02, 3.476, 1.229], [-2.007, 3.476, 1.229], [-4.013, 6.951, 1.229], [-6.02, -3.476, 1.229], [-8.027, 0.0, 1.229], [0.0, 0.0, 1.229], [-2.007, 1.158, 2.048], [-4.013, 4.634, 2.048], [-8.027, -2.317, 2.048], [-2.007, 8.11, 2.048], [-4.013, -2.317, 2.048], [-6.02, 1.158, 2.048], [-8.027, 4.634, 2.048], [-2.007, 1.158, 4.506], [-4.013, 4.634, 4.506], [-8.027, -2.317, 4.506], [-2.007, 8.11, 4.506], [-4.013, -2.317, 4.506], [-6.02, 1.158, 4.506], [-8.027, 4.634, 4.506], [-8.027, -4.634, 5.325], [-2.007, 5.793, 5.325], [-6.02, -1.158, 5.325], [-8.027, 2.317, 5.325], [-2.007, -1.158, 5.325], [-4.013, 2.317, 5.325], [-6.02, 5.793, 5.325], [-3.928, 2.304, 7.733], [-8.129, 2.26, 7.779], [-1.969, 5.848, 7.787], [-5.987, 5.88, 7.817], [-1.981, -1.149, 7.802], [-8.09, -4.601, 7.837], [-5.998, -1.16, 7.81], [-6.018, 3.449, 8.131], [-2.091, 3.6, 8.773], [-6.047, -3.553, 8.745], [-8.001, -6.873, 8.818], [-3.937, 6.97, 8.782], [-4.025, 0.046, 8.775], [-8.029, -0.022, 8.828], [-5.774, 3.033, 10.429], [-1.958, -0.699, 10.645], [-6.487, -1.609, 10.688], [-2.861, 4.353, 11.272], [-7.95, 3.789, 11.255], [-2.216, 1.848, 11.451], [-5.508, 5.283, 11.59], [-3.598, 7.169, 11.418], [-5.811, -4.135, 11.563], [-6.9, 0.884, 11.568], [-8.433, -3.238, 11.561], [-9.673, 1.893, 11.637], [-4.486, -0.148, 11.641], [-8.969, -0.732, 12.871], [-4.841, 2.7, 12.962], [-3.908, -2.513, 12.932], [-7.94, -5.901, 12.986], [-3.859, 5.592, 13.474], [-2.865, 0.38, 13.472], [-7.932, 2.18, 13.496], [-6.88, -2.976, 13.548], [-1.88, 3.325, 14.052], [-5.928, -0.182, 14.084], [-2.953, 8.553, 14.088], [-6.91, 5.023, 14.117], [-2.398, 5.929, 15.619], [-3.897, 1.565, 15.641], [-4.907, 6.777, 15.642], [-8.439, 0.712, 15.623], [-7.936, -1.87, 15.644], [-3.411, -1.046, 15.646], [-7.419, -4.5, 15.661], [-4.4, 4.156, 15.661], [-1.391, 0.714, 15.656], [-6.403, 2.437, 15.646], [-5.39, -2.772, 15.662], [-8.938, 3.32, 15.66], [-1.902, 3.319, 17.301], [-5.919, -0.164, 17.305], [-2.914, 8.525, 17.306], [-6.916, 5.044, 17.318], [-3.916, -2.484, 17.834], [-7.928, -5.957, 17.839], [-4.915, 2.726, 17.838], [-8.935, -0.74, 17.819], [-2.911, 0.417, 18.4], [-6.925, -3.057, 18.404], [-3.909, 5.63, 18.402], [-7.928, 2.151, 18.402], [-4.411, 8.229, 20.02], [-8.433, 4.757, 20.024], [-3.408, 3.022, 20.023], [-7.434, -0.457, 20.021], [-4.915, -1.328, 20.017], [-0.903, 2.152, 20.022], [-5.914, 3.884, 20.023], [-1.906, 7.359, 20.026], [-6.419, 6.497, 20.024], [-2.41, 9.97, 20.025], [-5.42, 1.281, 20.019], [-1.408, 4.761, 20.032], [-2.907, 0.414, 21.653], [-6.931, -3.057, 21.665], [-3.902, 5.628, 21.678], [-7.932, 2.145, 21.667], [-6.926, 5.044, 22.174], [-2.907, 8.52, 22.204], [-5.924, -0.175, 22.183], [-1.913, 3.315, 22.208]]}, "structure_relaxed_in_r2scan": {"lattice_angstrom": [[-2.007, 10.427, 0.0], [-8.027, -6.951, 0.0], [-0.838, -0.862, 37.628]], "species": ["Hf", "Hf", "Hf", "Hf", "Mo", "Mo", "Mo", "Mo", "Mo", "Mo", "Mo", "Mo", "Mo", "Mo", "Mo", "Mo", "Hf", "Hf", "Hf", "Hf", "Ge", "Ge", "Ge", "Ge", "Ge", "Ge", "Ge", "Hf", "Ge", "Ge", "Ge", "Ge", "Ge", "Ge", "Ge", "Ge", "Ge", "Ge", "Ge", "Ge", "Ge", "Ge", "Ge", "Ge", "Ge", "Ge", "Ge", "Ge", "Ge", "Ge", "Ge", "Ge", "Ge", "Ge", "Ge", "Ge", "Ge", "Ge", "Ge", "Ge", "Ge", "Ge", "Ge", "Ge", "Ge", "Ge", "Ge", "Ge", "Ge", "Ge", "Ge", "Ge", "Ge", "Ge", "Ge", "Ge", "Ge", "Ge", "Ge", "Ge", "Ge", "Ge", "Ge", "Ge", "Ge", "Ge", "Ge", "Ge", "Ge", "Ge", "Ge", "Ge", "Ge", "Ge", "Ge", "Ge", "Ge", "Ge", "Ge", "Ge", "Ge", "Ge", "Ge", "Ge", "Ge", "Ge", "Ge", "Ge", "Ge", "Ge", "Ge", "Ge", "Ge", "Hf", "Hf", "Ge", "Ge", "Ge", "Ge", "Ge", "Ge", "Ge", "Ge", "Ge", "Ge", "Hf", "Hf", "Hf", "Hf", "Mo", "Mo", "Mo", "Mo", "Hf", "Hf", "Hf", "Hf", "Mo", "Mo", "Mo", "Mo", "Mo", "Mo", "Mo", "Mo", "Mo", "Mo", "Mo", "Mo", "Hf", "Hf", "Hf", "Hf", "Mo", "Mo", "Mo", "Mo", "Hf", "Hf", "Hf", "Hf", "Mo", "Mo", "Mo", "Mo", "Mo", "Mo", "Mo", "Mo", "Mo", "Mo", "Mo", "Mo", "Hf", "Hf", "Hf", "Hf", "Mo", "Mo", "Mo", "Mo"], "cartesian_positions_angstrom": [[-2.996, -1.534, -14.787], [-7.031, -4.999, -14.777], [-4.013, 3.674, -14.788], [-8.039, 0.205, -14.75], [-3.469, 1.078, -13.188], [-1.027, 0.237, -13.164], [-1.533, 2.755, -13.181], [-6.541, 4.53, -13.214], [-4.482, 6.282, -13.206], [-5.024, -3.232, -13.209], [-2.522, 8.002, -13.121], [-5.501, -0.632, -13.161], [-8.552, 2.815, -13.131], [-6.04, 1.97, -13.171], [-7.51, -2.391, -13.137], [-1.996, 5.39, -13.116], [-8.016, 0.195, -11.567], [-3.055, -1.565, -11.564], [-6.974, -4.96, -11.56], [-4.033, 3.688, -11.578], [-2.212, 9.624, -10.978], [-6.992, 3.136, -11.005], [-4.81, 0.927, -11.011], [-1.04, 3.955, -10.988], [-3.087, 6.559, -10.989], [-6.03, 5.999, -11.03], [-5.965, -2.106, -11.009], [-2.025, 1.322, -10.601], [-6.114, -3.489, -8.801], [-8.015, 0.003, -8.768], [-6.028, 3.402, -8.685], [-4.001, -0.058, -8.748], [-3.953, 7.001, -8.664], [-2.032, 3.551, -8.647], [-10.008, 3.48, -8.612], [-4.058, -2.381, -7.851], [-7.985, 4.651, -7.803], [-4.06, 4.671, -7.822], [-2.026, 1.167, -7.773], [-6.018, 1.088, -7.784], [-8.028, -2.269, -7.766], [-1.935, 8.1, -7.751], [-8.027, -2.317, -5.325], [-2.007, 8.11, -5.325], [-6.02, 1.158, -5.325], [-8.027, 4.634, -5.325], [-2.007, 1.158, -5.325], [-4.013, 4.634, -5.325], [-4.013, -2.317, -5.325], [-6.02, -1.158, -4.506], [-8.027, 2.317, -4.506], [-4.013, 2.317, -4.506], [-6.02, 5.793, -4.506], [-8.027, -4.634, -4.506], [-2.007, 5.793, -4.506], [-2.007, -1.158, -4.506], [-6.02, -1.158, -2.048], [-8.027, 2.317, -2.048], [-4.013, 2.317, -2.048], [-6.02, 5.793, -2.048], [-8.027, -4.634, -2.048], [-2.007, 5.793, -2.048], [-2.007, -1.158, -2.048], [-4.013, 0.0, -1.229], [-6.02, 3.476, -1.229], [-2.007, 3.476, -1.229], [-4.013, 6.951, -1.229], [-6.02, -3.476, -1.229], [-8.027, 0.0, -1.229], [-2.007, 10.427, -1.229], [-4.013, 0.0, 1.229], [-6.02, 3.476, 1.229], [-2.007, 3.476, 1.229], [-4.013, 6.951, 1.229], [-6.02, -3.476, 1.229], [-8.027, 0.0, 1.229], [0.0, 0.0, 1.229], [-2.007, 1.158, 2.048], [-4.013, 4.634, 2.048], [-8.027, -2.317, 2.048], [-2.007, 8.11, 2.048], [-4.013, -2.317, 2.048], [-6.02, 1.158, 2.048], [-8.027, 4.634, 2.048], [-2.007, 1.158, 4.506], [-4.013, 4.634, 4.506], [-8.027, -2.317, 4.506], [-2.007, 8.11, 4.506], [-4.013, -2.317, 4.506], [-6.02, 1.158, 4.506], [-8.027, 4.634, 4.506], [-8.027, -4.634, 5.325], [-2.007, 5.793, 5.325], [-6.02, -1.158, 5.325], [-8.027, 2.317, 5.325], [-2.007, -1.158, 5.325], [-4.013, 2.317, 5.325], [-6.02, 5.793, 5.325], [-3.986, 2.275, 7.786], [-8.062, 2.166, 7.729], [-1.983, 5.82, 7.776], [-6.014, 5.804, 7.838], [-2.036, -1.228, 7.816], [-8.109, -4.535, 7.8], [-5.99, -1.168, 7.804], [-6.056, 3.385, 8.326], [-2.137, 3.585, 8.775], [-6.044, -3.574, 8.745], [-7.965, -6.886, 8.46], [-3.952, 6.906, 8.787], [-3.998, 0.013, 8.812], [-8.043, -0.088, 8.818], [-6.428, 3.136, 10.686], [-1.796, -0.539, 10.667], [-6.392, -1.558, 10.65], [-2.876, 4.413, 11.272], [-8.834, 3.971, 10.65], [-2.148, 1.96, 11.489], [-5.604, 5.284, 11.638], [-3.726, 7.29, 11.352], [-5.82, -4.143, 11.604], [-6.827, 0.846, 11.598], [-8.423, -3.058, 11.588], [-9.665, 1.919, 11.775], [-4.397, -0.098, 11.638], [-8.886, -0.639, 13.019], [-4.812, 2.831, 13.044], [-3.871, -2.409, 13.067], [-7.86, -5.819, 13.112], [-3.833, 5.712, 13.42], [-2.829, 0.489, 13.508], [-7.816, 2.34, 13.462], [-6.822, -2.903, 13.574], [-1.833, 3.425, 14.068], [-5.848, -0.082, 14.126], [-2.904, 8.649, 14.163], [-6.854, 5.143, 14.198], [-2.36, 6.025, 15.684], [-3.833, 1.663, 15.709], [-4.843, 6.862, 15.708], [-8.376, 0.813, 15.697], [-7.879, -1.781, 15.715], [-3.346, -0.94, 15.716], [-7.365, -4.4, 15.737], [-4.338, 4.267, 15.699], [-1.332, 0.804, 15.733], [-6.353, 2.524, 15.692], [-5.344, -2.679, 15.738], [-8.862, 3.396, 15.711], [-1.851, 3.41, 17.348], [-5.857, -0.075, 17.361], [-2.849, 8.609, 17.369], [-6.857, 5.13, 17.376], [-3.853, -2.391, 17.922], [-7.862, -5.859, 17.922], [-4.856, 2.816, 17.897], [-8.868, -0.652, 17.901], [-2.847, 0.505, 18.451], [-6.859, -2.968, 18.453], [-3.854, 5.718, 18.442], [-7.868, 2.236, 18.445], [-4.352, 8.316, 20.103], [-8.372, 4.844, 20.094], [-3.343, 3.109, 20.096], [-7.373, -0.366, 20.094], [-4.857, -1.234, 20.094], [-0.839, 2.239, 20.102], [-5.857, 3.973, 20.088], [-1.843, 7.451, 20.1], [-6.353, 6.58, 20.097], [-2.352, 10.053, 20.096], [-5.353, 1.378, 20.088], [-1.35, 4.853, 20.09], [-2.846, 0.497, 21.73], [-6.871, -2.968, 21.748], [-3.842, 5.711, 21.758], [-7.869, 2.229, 21.751], [-6.863, 5.134, 22.252], [-2.839, 8.61, 22.299], [-5.863, -0.086, 22.266], [-1.843, 3.402, 22.284]]}}, {"contact_face": "(111)", "contact_strains_percent": [-0.5, -0.5], "area_angstrom2": 97.6, "formula": "Ge109Hf31Mo47", "electron_barrier_eV": 0.41, "hole_barrier_eV": 0.24, "interface_energy_J_per_m2": 0.43, "k_mesh": [4, 4, 1], "largest_force_eV_per_angstrom": 0.071, "relaxation_settled": true, "thickest_mixed_layer_angstrom": 2.6, "contact_atoms": 78, "contact_atoms_over_3.6_angstrom_from_the_semiconductors": 45, "structure_from_the_learned_potential": {"lattice_angstrom": [[-2.007, 10.427, 0.0], [-8.027, -6.951, 0.0], [-0.757, -1.004, 39.08]], "species": ["Hf", "Hf", "Hf", "Hf", "Mo", "Mo", "Mo", "Mo", "Mo", "Mo", "Mo", "Mo", "Mo", "Mo", "Mo", "Mo", "Hf", "Hf", "Hf", "Hf", "Ge", "Ge", "Ge", "Ge", "Ge", "Ge", "Ge", "Hf", "Ge", "Ge", "Ge", "Ge", "Ge", "Ge", "Ge", "Hf", "Ge", "Ge", "Ge", "Ge", "Ge", "Ge", "Ge", "Ge", "Ge", "Ge", "Ge", "Ge", "Ge", "Ge", "Ge", "Ge", "Ge", "Ge", "Ge", "Ge", "Ge", "Ge", "Ge", "Ge", "Ge", "Ge", "Ge", "Ge", "Ge", "Ge", "Ge", "Ge", "Ge", "Ge", "Ge", "Ge", "Ge", "Ge", "Ge", "Ge", "Ge", "Ge", "Ge", "Ge", "Ge", "Ge", "Ge", "Ge", "Ge", "Ge", "Ge", "Ge", "Ge", "Ge", "Ge", "Ge", "Ge", "Ge", "Ge", "Ge", "Ge", "Ge", "Ge", "Ge", "Ge", "Ge", "Ge", "Ge", "Ge", "Ge", "Ge", "Ge", "Ge", "Ge", "Ge", "Ge", "Ge", "Ge", "Ge", "Ge", "Ge", "Ge", "Ge", "Ge", "Hf", "Ge", "Ge", "Ge", "Ge", "Ge", "Ge", "Ge", "Ge", "Ge", "Ge", "Hf", "Hf", "Hf", "Hf", "Ge", "Mo", "Mo", "Mo", "Hf", "Hf", "Hf", "Hf", "Mo", "Mo", "Mo", "Mo", "Mo", "Mo", "Mo", "Mo", "Mo", "Mo", "Mo", "Mo", "Hf", "Hf", "Hf", "Hf", "Mo", "Mo", "Mo", "Mo", "Hf", "Hf", "Hf", "Hf", "Mo", "Mo", "Mo", "Mo", "Mo", "Mo", "Mo", "Mo", "Mo", "Mo", "Mo", "Mo", "Hf", "Hf", "Hf", "Hf", "Mo", "Mo", "Mo", "Mo"], "cartesian_positions_angstrom": [[-3.192, 0.694, -16.754], [-7.194, -2.776, -16.761], [-4.165, 5.902, -16.752], [-8.191, 2.411, -16.756], [-6.713, -5.412, -15.201], [-1.171, 2.425, -15.148], [-1.643, 5.048, -15.132], [-0.67, -0.194, -15.135], [-4.667, -3.607, -15.14], [-6.172, 4.139, -15.136], [-3.704, 3.292, -15.121], [-5.716, 1.545, -15.075], [-2.707, -1.926, -15.07], [-2.154, 7.652, -15.06], [-5.187, -1.075, -15.034], [-7.709, -0.185, -15.032], [-3.157, 0.742, -13.537], [-4.145, 5.846, -13.526], [-7.236, -2.868, -13.516], [-8.182, 2.5, -13.491], [-7.197, 5.416, -13.054], [-8.29, -5.709, -12.993], [-2.194, 3.616, -12.907], [-5.171, 2.889, -12.91], [-1.417, 6.375, -12.876], [-3.344, 8.813, -12.841], [-6.093, 0.057, -12.78], [-4.221, -2.237, -12.507], [-8.037, 0.366, -11.105], [-3.862, 0.173, -11.092], [-9.628, 2.417, -11.071], [-5.855, 4.316, -10.995], [-4.411, 6.504, -10.984], [-6.524, -2.542, -10.864], [-0.828, 3.197, -10.881], [-6.665, -5.416, -10.867], [-1.999, 10.402, -8.732], [-5.919, 3.425, -8.653], [-1.958, 3.501, -8.668], [-4.003, -0.01, -8.669], [-8.005, -0.039, -8.634], [-3.998, 6.921, -8.631], [-6.02, -3.454, -8.621], [-7.956, 4.57, -7.836], [-1.998, 1.168, -7.823], [-6.003, 1.123, -7.804], [-1.975, 8.105, -7.807], [-3.982, -2.327, -7.8], [-3.97, 4.629, -7.77], [-8.017, -2.339, -7.734], [-8.027, -2.317, -5.325], [-2.007, 8.11, -5.325], [-6.02, 1.158, -5.325], [-8.027, 4.634, -5.325], [-2.007, 1.158, -5.325], [-4.013, 4.634, -5.325], [-4.013, -2.317, -5.325], [-6.02, -1.158, -4.506], [-8.027, 2.317, -4.506], [-4.013, 2.317, -4.506], [-6.02, 5.793, -4.506], [-8.027, -4.634, -4.506], [-2.007, 5.793, -4.506], [-2.007, -1.158, -4.506], [-6.02, -1.158, -2.048], [-8.027, 2.317, -2.048], [-4.013, 2.317, -2.048], [-6.02, 5.793, -2.048], [-8.027, -4.634, -2.048], [-2.007, 5.793, -2.048], [-2.007, -1.158, -2.048], [-4.013, 0.0, -1.229], [-6.02, 3.476, -1.229], [-2.007, 3.476, -1.229], [-4.013, 6.951, -1.229], [-6.02, -3.476, -1.229], [-8.027, 0.0, -1.229], [-2.007, 10.427, -1.229], [-4.013, 0.0, 1.229], [-6.02, 3.476, 1.229], [-2.007, 3.476, 1.229], [-4.013, 6.951, 1.229], [-6.02, -3.476, 1.229], [-8.027, 0.0, 1.229], [0.0, 0.0, 1.229], [-2.007, 1.158, 2.048], [-4.013, 4.634, 2.048], [-8.027, -2.317, 2.048], [-2.007, 8.11, 2.048], [-4.013, -2.317, 2.048], [-6.02, 1.158, 2.048], [-8.027, 4.634, 2.048], [-2.007, 1.158, 4.506], [-4.013, 4.634, 4.506], [-8.027, -2.317, 4.506], [-2.007, 8.11, 4.506], [-4.013, -2.317, 4.506], [-6.02, 1.158, 4.506], [-8.027, 4.634, 4.506], [-8.027, -4.634, 5.325], [-2.007, 5.793, 5.325], [-6.02, -1.158, 5.325], [-8.027, 2.317, 5.325], [-2.007, -1.158, 5.325], [-4.013, 2.317, 5.325], [-6.02, 5.793, 5.325], [-2.097, 5.759, 7.71], [-5.997, 5.711, 7.788], [-8.058, 2.28, 7.764], [-8.051, -4.568, 7.787], [-4.0, 2.27, 7.837], [-5.897, -1.156, 7.828], [-2.028, -1.125, 7.891], [-8.116, -0.123, 8.53], [-5.968, -3.533, 8.621], [-7.991, -6.879, 8.612], [-6.067, 3.391, 8.693], [-4.018, 6.938, 8.704], [-2.067, 3.535, 8.706], [-3.908, 0.075, 9.038], [-6.287, 0.658, 10.345], [-5.63, -4.53, 10.941], [-7.526, -6.264, 11.005], [-2.968, 6.705, 11.048], [-3.414, -2.898, 11.104], [-6.022, -1.861, 11.164], [-1.399, -1.252, 11.178], [-2.75, 3.874, 11.11], [-8.312, -0.87, 11.187], [-6.88, 3.221, 11.168], [-2.095, 1.454, 11.169], [-3.876, -0.396, 12.336], [-8.03, -3.702, 12.479], [-8.943, 1.532, 12.473], [-5.018, 4.956, 12.461], [-5.703, 1.766, 12.916], [-1.908, 5.473, 13.005], [-4.994, -3.207, 13.1], [-0.903, 0.274, 13.158], [-7.983, 4.382, 13.622], [-6.911, -0.837, 13.669], [-2.942, 2.563, 13.642], [-3.925, 7.759, 13.669], [-7.399, 1.75, 15.105], [-5.456, 3.429, 15.103], [-4.917, 0.842, 15.21], [-0.936, 4.344, 15.194], [-9.424, -0.002, 15.199], [-3.455, 5.163, 15.198], [-6.46, -3.479, 15.212], [-4.419, -1.755, 15.228], [-0.43, 1.746, 15.222], [-5.933, 6.023, 15.223], [-2.44, -0.042, 15.24], [-9.915, 2.568, 15.23], [-6.934, -0.874, 16.867], [-2.94, 2.587, 16.862], [-7.937, 4.322, 16.847], [-3.922, 7.78, 16.879], [-4.935, 4.906, 17.399], [-8.955, 1.424, 17.388], [-3.918, -0.328, 17.411], [-7.946, -3.782, 17.384], [-4.937, -3.209, 17.974], [-0.918, 0.27, 17.965], [-5.94, 2.013, 17.932], [-1.922, 5.48, 17.961], [-6.439, 4.609, 19.58], [-2.422, 8.078, 19.595], [-5.442, -0.6, 19.585], [-1.42, 2.88, 19.575], [-4.431, 6.348, 19.608], [-8.445, 2.864, 19.566], [-3.439, 1.136, 19.575], [-7.446, -2.334, 19.591], [-3.934, 3.745, 19.573], [-7.944, 0.267, 19.575], [-2.931, -1.477, 19.594], [-6.942, -4.941, 19.575], [-4.941, -3.196, 21.246], [-0.928, 0.265, 21.205], [-5.942, 1.998, 21.218], [-1.916, 5.487, 21.245], [-2.937, 2.59, 21.732], [-6.94, -0.895, 21.775], [-3.944, 7.79, 21.76], [-7.948, 4.326, 21.727]]}, "structure_relaxed_in_r2scan": {"lattice_angstrom": [[-2.007, 10.427, 0.0], [-8.027, -6.951, 0.0], [-0.735, -0.996, 39.089]], "species": ["Hf", "Hf", "Hf", "Hf", "Mo", "Mo", "Mo", "Mo", "Mo", "Mo", "Mo", "Mo", "Mo", "Mo", "Mo", "Mo", "Hf", "Hf", "Hf", "Hf", "Ge", "Ge", "Ge", "Ge", "Ge", "Ge", "Ge", "Hf", "Ge", "Ge", "Ge", "Ge", "Ge", "Ge", "Ge", "Hf", "Ge", "Ge", "Ge", "Ge", "Ge", "Ge", "Ge", "Ge", "Ge", "Ge", "Ge", "Ge", "Ge", "Ge", "Ge", "Ge", "Ge", "Ge", "Ge", "Ge", "Ge", "Ge", "Ge", "Ge", "Ge", "Ge", "Ge", "Ge", "Ge", "Ge", "Ge", "Ge", "Ge", "Ge", "Ge", "Ge", "Ge", "Ge", "Ge", "Ge", "Ge", "Ge", "Ge", "Ge", "Ge", "Ge", "Ge", "Ge", "Ge", "Ge", "Ge", "Ge", "Ge", "Ge", "Ge", "Ge", "Ge", "Ge", "Ge", "Ge", "Ge", "Ge", "Ge", "Ge", "Ge", "Ge", "Ge", "Ge", "Ge", "Ge", "Ge", "Ge", "Ge", "Ge", "Ge", "Ge", "Ge", "Ge", "Ge", "Ge", "Ge", "Ge", "Ge", "Ge", "Hf", "Ge", "Ge", "Ge", "Ge", "Ge", "Ge", "Ge", "Ge", "Ge", "Ge", "Hf", "Hf", "Hf", "Hf", "Ge", "Mo", "Mo", "Mo", "Hf", "Hf", "Hf", "Hf", "Mo", "Mo", "Mo", "Mo", "Mo", "Mo", "Mo", "Mo", "Mo", "Mo", "Mo", "Mo", "Hf", "Hf", "Hf", "Hf", "Mo", "Mo", "Mo", "Mo", "Hf", "Hf", "Hf", "Hf", "Mo", "Mo", "Mo", "Mo", "Mo", "Mo", "Mo", "Mo", "Mo", "Mo", "Mo", "Mo", "Hf", "Hf", "Hf", "Hf", "Mo", "Mo", "Mo", "Mo"], "cartesian_positions_angstrom": [[-3.201, 0.689, -16.721], [-7.21, -2.801, -16.742], [-4.18, 5.884, -16.738], [-8.212, 2.408, -16.753], [-6.711, -5.413, -15.208], [-1.181, 2.399, -15.133], [-1.662, 5.043, -15.152], [-0.673, -0.192, -15.125], [-4.677, -3.615, -15.127], [-6.186, 4.117, -15.129], [-3.706, 3.268, -15.107], [-5.716, 1.533, -15.098], [-2.718, -1.94, -15.09], [-2.169, 7.635, -15.077], [-5.202, -1.076, -15.058], [-7.722, -0.198, -15.07], [-3.198, 0.698, -13.524], [-4.17, 5.854, -13.539], [-7.231, -2.886, -13.525], [-8.18, 2.48, -13.519], [-7.209, 5.417, -13.071], [-8.246, -5.721, -12.986], [-2.151, 3.638, -12.941], [-5.15, 2.908, -12.912], [-1.35, 6.366, -12.908], [-3.318, 8.802, -12.876], [-6.124, 0.107, -12.836], [-4.233, -2.197, -12.562], [-8.064, 0.408, -11.072], [-3.803, 0.201, -11.059], [-9.597, 2.431, -11.064], [-5.857, 4.238, -10.952], [-4.569, 6.532, -10.986], [-6.527, -2.632, -10.894], [-0.869, 3.003, -10.883], [-6.592, -5.446, -10.807], [-2.029, 10.39, -8.715], [-5.902, 3.407, -8.626], [-1.974, 3.492, -8.682], [-3.997, -0.017, -8.64], [-8.015, -0.032, -8.614], [-4.02, 6.916, -8.636], [-6.027, -3.41, -8.607], [-7.959, 4.572, -7.85], [-2.002, 1.18, -7.808], [-6.0, 1.109, -7.79], [-1.99, 8.091, -7.803], [-3.975, -2.328, -7.783], [-3.965, 4.631, -7.763], [-8.042, -2.341, -7.739], [-8.027, -2.317, -5.325], [-2.007, 8.11, -5.325], [-6.02, 1.158, -5.325], [-8.027, 4.634, -5.325], [-2.007, 1.158, -5.325], [-4.013, 4.634, -5.325], [-4.013, -2.317, -5.325], [-6.02, -1.158, -4.506], [-8.027, 2.317, -4.506], [-4.013, 2.317, -4.506], [-6.02, 5.793, -4.506], [-8.027, -4.634, -4.506], [-2.007, 5.793, -4.506], [-2.007, -1.158, -4.506], [-6.02, -1.158, -2.048], [-8.027, 2.317, -2.048], [-4.013, 2.317, -2.048], [-6.02, 5.793, -2.048], [-8.027, -4.634, -2.048], [-2.007, 5.793, -2.048], [-2.007, -1.158, -2.048], [-4.013, 0.0, -1.229], [-6.02, 3.476, -1.229], [-2.007, 3.476, -1.229], [-4.013, 6.951, -1.229], [-6.02, -3.476, -1.229], [-8.027, 0.0, -1.229], [-2.007, 10.427, -1.229], [-4.013, 0.0, 1.229], [-6.02, 3.476, 1.229], [-2.007, 3.476, 1.229], [-4.013, 6.951, 1.229], [-6.02, -3.476, 1.229], [-8.027, 0.0, 1.229], [0.0, 0.0, 1.229], [-2.007, 1.158, 2.048], [-4.013, 4.634, 2.048], [-8.027, -2.317, 2.048], [-2.007, 8.11, 2.048], [-4.013, -2.317, 2.048], [-6.02, 1.158, 2.048], [-8.027, 4.634, 2.048], [-2.007, 1.158, 4.506], [-4.013, 4.634, 4.506], [-8.027, -2.317, 4.506], [-2.007, 8.11, 4.506], [-4.013, -2.317, 4.506], [-6.02, 1.158, 4.506], [-8.027, 4.634, 4.506], [-8.027, -4.634, 5.325], [-2.007, 5.793, 5.325], [-6.02, -1.158, 5.325], [-8.027, 2.317, 5.325], [-2.007, -1.158, 5.325], [-4.013, 2.317, 5.325], [-6.02, 5.793, 5.325], [-2.064, 5.753, 7.715], [-5.987, 5.728, 7.773], [-8.059, 2.28, 7.766], [-8.035, -4.569, 7.789], [-3.995, 2.249, 7.833], [-5.852, -1.138, 7.832], [-2.019, -1.125, 7.893], [-8.07, -0.12, 8.489], [-5.952, -3.503, 8.594], [-7.987, -6.88, 8.601], [-6.056, 3.398, 8.642], [-3.991, 6.931, 8.668], [-2.071, 3.518, 8.688], [-3.825, 0.106, 9.113], [-6.241, 0.674, 10.336], [-5.641, -4.548, 10.901], [-7.505, -6.265, 10.966], [-3.026, 6.666, 11.014], [-3.44, -2.893, 11.065], [-6.034, -1.858, 11.133], [-1.408, -1.298, 11.224], [-2.816, 3.842, 11.066], [-8.297, -0.842, 11.16], [-6.869, 3.223, 11.123], [-2.124, 1.452, 11.07], [-3.905, -0.4, 12.358], [-8.011, -3.74, 12.542], [-8.96, 1.531, 12.559], [-5.036, 4.96, 12.518], [-5.751, 1.749, 12.94], [-1.906, 5.487, 12.967], [-5.012, -3.208, 13.08], [-0.92, 0.313, 13.096], [-8.001, 4.372, 13.633], [-6.946, -0.862, 13.669], [-2.932, 2.584, 13.609], [-3.948, 7.758, 13.655], [-7.416, 1.727, 15.141], [-5.442, 3.424, 15.124], [-4.909, 0.822, 15.215], [-0.944, 4.338, 15.212], [-9.441, -0.026, 15.208], [-3.44, 5.169, 15.194], [-6.459, -3.486, 15.242], [-4.429, -1.76, 15.235], [-0.448, 1.736, 15.238], [-5.949, 6.033, 15.229], [-2.43, -0.039, 15.242], [-9.937, 2.582, 15.239], [-6.937, -0.883, 16.865], [-2.936, 2.586, 16.85], [-7.936, 4.317, 16.856], [-3.929, 7.777, 16.868], [-4.931, 4.895, 17.409], [-8.952, 1.422, 17.404], [-3.921, -0.328, 17.432], [-7.947, -3.789, 17.423], [-4.931, -3.217, 17.963], [-0.92, 0.256, 17.963], [-5.938, 2.007, 17.926], [-1.928, 5.476, 17.952], [-6.438, 4.607, 19.603], [-2.425, 8.076, 19.606], [-5.437, -0.6, 19.611], [-1.43, 2.875, 19.593], [-4.43, 6.346, 19.615], [-8.447, 2.86, 19.584], [-3.431, 1.133, 19.599], [-7.445, -2.34, 19.61], [-3.935, 3.741, 19.59], [-7.942, 0.262, 19.598], [-2.932, -1.474, 19.614], [-6.943, -4.948, 19.593], [-4.932, -3.207, 21.26], [-0.92, 0.256, 21.24], [-5.938, 1.997, 21.247], [-1.917, 5.483, 21.259], [-2.928, 2.588, 21.776], [-6.933, -0.905, 21.798], [-3.935, 7.788, 21.787], [-7.93, 4.324, 21.761]]}}], "notes_on_the_results": {"notes": ["in 1 of its 2 cells the two crystals have mixed, so the interface isn't abrupt: the barrier there is that of the mixed layer found, and not of the contact's own crystal and face, and the interface energy includes the heat of that reaction, as far as this thin cell and short search let it go", "the search could add or remove atoms at the chemical potentials given, as if from a reservoir, and the interface energy includes what that gained; had the two crystals been their only source, with pure elements left over, the same cells would give 0.53 J/m², or less if those elements reacted in turn"]}, "run_times": ["structure search with the learned potential PET-MAD, 2 runs (181 to 187 atoms): 1,025 to 1,213 s each on 16 vCPUs (AMD EPYC).", "r²SCAN relaxation in our DFT code, 2 runs (181 to 187 atoms): 608 to 795 s each on 60 vCPUs (Intel Xeon).", "r²SCAN single point in our DFT code (181 atoms): 864 s on 60 vCPUs (AMD EPYC).", "r²SCAN single point in our DFT code (187 atoms): 478 s on 60 vCPUs (Intel Xeon)."]}